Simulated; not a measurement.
{"series": "Films of LuRh3B2 (space group P6/mmm) with diffuse faces", "what_changes": "the face and the current's direction", "about": "These values are gathered from the members' own records, and the series may have further members that aren't given here. A pair of members is compared in the methods that have both. The methods disagree on it if two put it in opposite orders, each by more than any stated margin, and it's otherwise too close to tell if one is within that margin. Signs are counted likewise. A percentage is null where the mean size is within the margin. Agreement between methods doesn't show that they're right.", "quantities": [{"quantity": "the resistivity at 10 nm and 295 K, in µΩ cm", "methods_and_checks": ["Plane-wave PAW DFT, on perfect crystals, each at its functional's own 0 K lattice. Each film or square line is a flawless single crystal at 295 K, with the bulk's bands, and with walls that are assumed to scatter every electron diffusely. Grain boundaries, liners, surface states and confinement are left out, so the narrowest widths only show that model's limit. It's solved in the relaxation-time approximation, in which each state takes the transport time of the nearest patch of the Fermi surface in the bulk's full Boltzmann solution for scattering by phonons. A mean is over 192 evenly spread orientations, as for long grains in series. This model passed its lab check on elemental metals' films. With diffuse faces the main method differed from 16 measured rises in resistivity of thin single-crystal films, of 6 elemental metals and nearly all from one laboratory, by 39% on average (12 too low), where our limit for passing is 50%, and gave about half of the one magnet's. It differed from 12 less certain values by a factor of 1.5 on average. An earlier study of this model missed a stricter limit on more films. Lines are unchecked. No compound has a firm check. The indices count a conventional cell whose a, b and c are 5.35, 5.35 and 3.11 Å."], "members": [{"member": "(0001), with the current along [11-20]", "r²SCAN": 116.0, "PBEsol": 110.0, "RPBE": 124.0, "r²SCAN with spin–orbit coupling": 121.0}, {"member": "(0001), with the current at right angles to [11-20]", "r²SCAN": 116.0, "PBEsol": 110.0, "RPBE": 124.0, "r²SCAN with spin–orbit coupling": 121.0}, {"member": "(10-10), with the current along [0001]", "r²SCAN": 17.4, "PBEsol": 14.6, "RPBE": 17.9, "r²SCAN with spin–orbit coupling": 17.2}, {"member": "(10-10), with the current at right angles to [0001]", "r²SCAN": 102.0, "PBEsol": 95.0, "RPBE": 109.0, "r²SCAN with spin–orbit coupling": 105.0}, {"member": "(11-20), with the current along [0001]", "r²SCAN": 17.4, "PBEsol": 14.7, "RPBE": 17.9, "r²SCAN with spin–orbit coupling": 17.3}, {"member": "(11-20), with the current at right angles to [0001]", "r²SCAN": 105.0, "PBEsol": 97.3, "RPBE": 112.0, "r²SCAN with spin–orbit coupling": 108.0}, {"member": "(10-11), with the current along [-12-10]", "r²SCAN": 113.0, "PBEsol": 107.0, "RPBE": 121.0, "r²SCAN with spin–orbit coupling": 117.0}, {"member": "(10-11), with the current at right angles to [-12-10]", "r²SCAN": 84.2, "PBEsol": 79.2, "RPBE": 89.5, "r²SCAN with spin–orbit coupling": 86.6}], "agreement": {"margin": 0.8, "all methods": {"on_each_member's_sign": {"agree": 8, "disagree": 0}, "on_each_pair's_order": {"agree": 26, "disagree": 0, "too_close_to_tell": 2}}, "PBEsol against r²SCAN": {"on_each_member's_sign": {"agree": 8, "disagree": 0}, "on_each_pair's_order": {"agree": 26, "disagree": 0, "too_close_to_tell": 2}, "mean_difference": -5.4, "mean_absolute_difference_as_percent_of_the_mean_size": 6.4, "mean_absolute_difference_in_changes_between_members_as_percent_of_their_mean_size": 4.6}, "RPBE against r²SCAN": {"on_each_member's_sign": {"agree": 8, "disagree": 0}, "on_each_pair's_order": {"agree": 26, "disagree": 0, "too_close_to_tell": 2}, "mean_difference": 5.54, "mean_absolute_difference_as_percent_of_the_mean_size": 6.6, "mean_absolute_difference_in_changes_between_members_as_percent_of_their_mean_size": 7.7}, "r²SCAN with spin–orbit coupling against r²SCAN": {"on_each_member's_sign": {"agree": 8, "disagree": 0}, "on_each_pair's_order": {"agree": 26, "disagree": 0, "too_close_to_tell": 2}, "mean_difference": 2.76, "mean_absolute_difference_as_percent_of_the_mean_size": 3.4, "mean_absolute_difference_in_changes_between_members_as_percent_of_their_mean_size": 5.2}}}]}